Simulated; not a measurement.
{"material": "GaS on MgPSe₃", "family": "stacked monolayers of unlike semiconductors", "design": {"first": "MgPSe3", "second": "GaS"}, "what": "The band offsets of one monolayer on another. The barrier for an electron is the second sheet's conduction edge less the first's, and for a hole the first's valence edge less the second's. Where a sheet's two faces are of different elements, the one named last faces the other sheet. A polar sheet's free structure may be given either way up. No sheet's stability was tested. Structures are Cartesian, in Å.", "method": "Each free sheet is relaxed in r²SCAN+rVV10 within its structure type, after a rough relaxation in PBEsol. Its band edges against the vacuum are HSE06's, with r²SCAN's shift by spin–orbit coupling. A slightly strained common cell, relaxed in r²SCAN+rVV10, adds the dipole that joining makes. It stands for a twisted or incommensurate stack, on which the spacing and binding depend. The sheets' mixing of states and screening of each other are left out, as are excitons, and an alloy is one ordered cell. All is in VASP, without spin polarisation.", "check_against_measurements": {"summary": "No barrier for electrons was scored against a measurement in this family. Five between dichalcogenides of Mo, W or Pt were missed by 0.07 eV on average (Baranowski 2017, Li 2021, Catanzaro 2023, Zhao 2024, Zhang 2025). The one that was found for another sheet, from MoS₂ into BN, is converted from two measurements for holes that disagree (Xing 2020, Huberich 2026), and the calculation is 1.3 eV under their mean. The barrier for holes failed its check, mostly through doubtful measurements that it missed by up to 2.8 eV, as from WSe₂ into SnS₂ (Zribi 2019). It was 0.4 to 0.5 eV too small into BN from three dichalcogenides (Ulstrup 2019, Sushko 2020, Magorrian 2022), and 0.4 too large from MoSe₂ into PbI₂ (Xiao 2020). From WS₂ into GaS it is 0.97 eV, against 0.58 for stoichiometric GaS and 0.92 for a sulphur-poor film (Lu 2021). The least change below is a guess from those misses. No binding energy was checked.", "properties": {"barrier for electrons": {"bar": "unchecked", "least_change_taken_as_resolved": "0.6 eV"}}, "failed": {"barrier for holes": "an error in a change of 1.12 eV, against a bar of 0.35 and 1.07 for predicting no change, mostly through three doubtful measurements among nine"}}, "caution": "Some of these results are doubtful; see the notes after them.", "first": {"name": "MgPSe3", "formula": "MgPSe3", "structure_type": "a honeycomb of cations around pairs of P, like FePS₃", "edges_against_the_facing_vacuum_eV": {"r2SCAN": {"valence": -6.243, "conduction": -3.747}, "HSE06": {"valence": -6.587, "conduction": -3.539}, "HSE06_with_spin_orbit_shift": {"valence": -6.573, "conduction": -3.535}}, "edges_in_this_cell's_zone": ["K", "K"], "gap_eV": 3.039, "least_direct_gap_eV": 3.039, "vacuum_rise_from_far_to_facing_side_eV": -0.0, "before_relaxing": {"symbols": ["Mg", "Mg", "Se", "Se", "Se", "Se", "Se", "Se", "P", "P"], "cell": [[6.404, 0.0, 0.0], [-3.202, 5.546027, 0.0], [0.0, 0.0, 17.430287]], "positions": [[0.0, 0.0, 8.74005], [3.202, 1.848676, 8.690238], [1.034246, 1.860877, 7.0], [-1.07331, 1.883431, 10.430287], [-2.107556, 3.719905, 7.0], [-1.034246, 5.533825, 10.430287], [1.07331, 5.511272, 7.0], [2.107556, 3.674797, 10.430287], [0.0, 3.697351, 7.608513], [0.0, 3.697351, 9.821775]]}, "relaxed": {"symbols": ["Mg", "Mg", "Se", "Se", "Se", "Se", "Se", "Se", "P", "P"], "cell": [[6.390194, -0.0, 0.0], [-3.195097, 5.53407, 0.0], [0.0, 0.0, 17.432024]], "positions": [[0.0, 0.0, 8.762135], [3.195097, 1.84469, 8.66989], [1.029954, 1.853547, 7.0], [5.315292, 1.879497, 10.432025], [-2.104855, 3.715331, 7.0], [2.165143, -0.008857, 10.432025], [1.074901, 5.499263, 7.0], [2.104855, 3.663429, 10.432025], [0.0, 3.68938, 7.608555], [0.0, 3.68938, 9.82347]]}}, "second": {"name": "GaS", "formula": "GaS", "structure_type": "like GaSe, with pairs of bonded cations", "edges_against_the_facing_vacuum_eV": {"r2SCAN": {"valence": -6.477, "conduction": -3.628}, "HSE06": {"valence": -6.811, "conduction": -3.51}, "HSE06_with_spin_orbit_shift": {"valence": -6.807, "conduction": -3.509}}, "edges_in_this_cell's_zone": ["0.34 Å⁻¹ from Γ", "M"], "gap_eV": 3.297, "least_direct_gap_eV": 3.82, "vacuum_rise_from_far_to_facing_side_eV": 0.0, "before_relaxing": {"symbols": ["S", "Ga", "Ga", "S"], "cell": [[3.4958, 0.0, 0.0], [-1.7479, 3.027452, 0.0], [0.0, 0.0, 18.517846]], "positions": [[0.0, 2.018301, 7.0], [0.0, 0.0, 8.038923], [0.0, 0.0, 10.478923], [0.0, 2.018301, 11.517846]]}, "relaxed": {"symbols": ["S", "Ga", "Ga", "S"], "cell": [[3.574396, 0.0, 0.0], [-1.787198, 3.095518, 0.0], [0.0, 0.0, 18.595889]], "positions": [[-0.0, 2.063679, 7.0], [-0.0, 0.0, 8.078039], [-0.0, 0.0, 10.51785], [-0.0, 2.063679, 11.595889]]}}, "alignment": "type I, with both carriers lowest in MgPSe₃", "barriers_from_first_into_second_eV": {"electron": 0.033, "hole": 0.225}, "stack": {"principal_strains": [[0.0042, 0.0042], [-0.0042, -0.0042]], "spacing_A": 3.542, "rigid_binding_meV_per_A2": 12.13, "rise_of_second_sheet_by_the_dipole_eV": 0.008, "before_relaxing": {"symbols": ["Mg", "Mg", "Se", "Se", "Se", "Se", "Se", "Se", "P", "P", "Mg", "Mg", "Se", "Se", "Se", "Se", "Se", "Se", "P", "P", "Mg", "Mg", "Se", "Se", "Se", "Se", "Se", "Se", "P", "P", "Mg", "Mg", "Se", "Se", "Se", "Se", "Se", "Se", "P", "P", "S", "Ga", "Ga", "S", "S", "Ga", "Ga", "S", "S", "Ga", "Ga", "S", "S", "Ga", "Ga", "S", "S", "Ga", "Ga", "S", "S", "Ga", "Ga", "S", "S", "Ga", "Ga", "S", "S", "Ga", "Ga", "S", "S", "Ga", "Ga", "S", "S", "Ga", "Ga", "S", "S", "Ga", "Ga", "S", "S", "Ga", "Ga", "S", "S", "Ga", "Ga", "S"], "cell": [[12.83414, 0.0, 0.0], [-6.41707, 11.114691, 0.0], [0.0, 0.0, 25.366914]], "positions": [[0.0, 0.0, 8.762135], [3.208535, 1.852449, 8.66989], [1.034286, 1.861343, 7.0], [5.337647, 1.887402, 10.432025], [-2.113708, 3.730957, 7.0], [-4.24282, 11.105797, 10.432025], [1.079422, 5.522392, 7.0], [2.113708, 3.678837, 10.432025], [0.0, 3.704897, 7.608555], [0.0, 3.704897, 9.82347], [-3.208535, 5.557346, 8.762135], [0.0, 7.409794, 8.66989], [-2.174249, 7.418688, 7.0], [2.129113, 7.444748, 10.432025], [-5.322242, 9.288303, 7.0], [-1.034286, 5.548451, 10.432025], [-2.129113, 11.079738, 7.0], [-1.094827, 9.236183, 10.432025], [-3.208535, 9.262243, 7.608555], [-3.208535, 9.262243, 9.82347], [6.41707, 0.0, 8.762135], [9.625605, 1.852449, 8.66989], [7.451356, 1.861343, 7.0], [-1.079423, 1.887402, 10.432025], [4.303363, 3.730957, 7.0], [2.17425, 11.105797, 10.432025], [7.496492, 5.522392, 7.0], [8.530778, 3.678837, 10.432025], [6.41707, 3.704897, 7.608555], [6.41707, 3.704897, 9.82347], [3.208535, 5.557346, 8.762135], [6.417071, 7.409794, 8.66989], [4.242821, 7.418688, 7.0], [-4.287958, 7.444748, 10.432025], [1.094828, 9.288303, 7.0], [5.382785, 5.548451, 10.432025], [4.287957, 11.079738, 7.0], [5.322243, 9.236183, 10.432025], [3.208535, 9.262243, 7.608555], [3.208535, 9.262243, 9.82347], [9.195174, 1.309968, 18.366914], [10.676037, 2.734929, 17.288875], [10.676037, 2.734929, 14.849064], [9.195174, 1.309968, 13.771025], [6.72707, 3.874897, 18.366914], [8.207933, 5.299858, 17.288875], [8.207933, 5.299858, 14.849064], [6.72707, 3.874897, 13.771025], [5.739828, 0.454992, 18.366914], [7.220691, 1.879953, 17.288875], [7.220691, 1.879953, 14.849064], [5.739828, 0.454992, 13.771025], [4.258966, 6.439826, 18.366914], [5.739829, 7.864786, 17.288875], [5.739829, 7.864786, 14.849064], [4.258966, 6.439826, 13.771025], [3.271725, 3.019921, 18.366914], [4.752587, 4.444881, 17.288875], [4.752587, 4.444881, 14.849064], [3.271725, 3.019921, 13.771025], [-4.132587, 10.714707, 18.366914], [3.765346, 1.024976, 17.288875], [3.765346, 1.024976, 14.849064], [-4.132587, 10.714707, 13.771025], [1.790862, 9.004754, 18.366914], [3.271725, 10.429715, 17.288875], [3.271725, 10.429715, 14.849064], [1.790862, 9.004754, 13.771025], [0.803621, 5.584849, 18.366914], [2.284483, 7.00981, 17.288875], [2.284483, 7.00981, 14.849064], [0.803621, 5.584849, 13.771025], [-0.183621, 2.164944, 18.366914], [1.297242, 3.589905, 17.288875], [1.297242, 3.589905, 14.849064], [-0.183621, 2.164944, 13.771025], [5.246208, 9.859731, 18.366914], [0.31, 0.17, 17.288875], [0.31, 0.17, 14.849064], [5.246208, 9.859731, 13.771025], [-1.664483, 8.149778, 18.366914], [-0.18362, 9.574739, 17.288875], [-0.18362, 9.574739, 14.849064], [-1.664483, 8.149778, 13.771025], [10.182416, 4.729873, 18.366914], [-1.170862, 6.154834, 17.288875], [-1.170862, 6.154834, 14.849064], [10.182416, 4.729873, 13.771025], [7.714312, 7.294802, 18.366914], [-3.638966, 8.719763, 17.288875], [-3.638966, 8.719763, 14.849064], [7.714312, 7.294802, 13.771025]]}, "relaxed": {"symbols": ["Mg", "Mg", "Se", "Se", "Se", "Se", "Se", "Se", "P", "P", "Mg", "Mg", "Se", "Se", "Se", "Se", "Se", "Se", "P", "P", "Mg", "Mg", "Se", "Se", "Se", "Se", "Se", "Se", "P", "P", "Mg", "Mg", "Se", "Se", "Se", "Se", "Se", "Se", "P", "P", "S", "Ga", "Ga", "S", "S", "Ga", "Ga", "S", "S", "Ga", "Ga", "S", "S", "Ga", "Ga", "S", "S", "Ga", "Ga", "S", "S", "Ga", "Ga", "S", "S", "Ga", "Ga", "S", "S", "Ga", "Ga", "S", "S", "Ga", "Ga", "S", "S", "Ga", "Ga", "S", "S", "Ga", "Ga", "S", "S", "Ga", "Ga", "S", "S", "Ga", "Ga", "S"], "cell": [[12.83414, 0.0, 0.0], [-6.41707, 11.114691, 0.0], [0.0, 0.0, 25.573074]], "positions": [[-0.000562, -0.000243, 8.735494], [3.210473, 1.851099, 8.683047], [1.033376, 1.870965, 7.003793], [5.344098, 1.892384, 10.434085], [-2.10855, 3.728082, 7.001867], [-4.245145, 11.107058, 10.407839], [1.072841, 5.517666, 7.004651], [2.103201, 3.681701, 10.43631], [-0.002475, 3.705412, 7.612039], [-0.003117, 3.705938, 9.827565], [-3.208252, 5.556404, 8.736631], [0.001747, 7.407917, 8.684689], [-2.173069, 7.426036, 7.003225], [2.135756, 7.439919, 10.432276], [-5.313909, 9.283198, 7.003138], [-1.037716, 5.544377, 10.430748], [-2.134264, 11.077468, 7.0], [-1.095018, 9.249555, 10.424558], [-3.205942, 9.263647, 7.608415], [-3.20468, 9.26551, 9.821643], [6.416526, 0.000198, 8.736515], [9.627193, 1.854015, 8.684152], [7.451235, 1.86885, 7.005109], [-1.084604, 1.887644, 10.417481], [4.310393, 3.727586, 7.006211], [2.173874, 11.09513, 10.434184], [7.489989, 5.517967, 7.004567], [8.528192, 3.682707, 10.434288], [6.417667, 3.70461, 7.614567], [6.418668, 3.705621, 9.829847], [3.209029, 5.558089, 8.736946], [6.416809, 7.405561, 8.682539], [4.241732, 7.425034, 7.002239], [-4.27467, 7.45052, 10.426035], [1.100113, 9.283787, 7.003395], [5.383886, 5.541313, 10.436027], [4.279505, 11.074037, 7.004047], [5.320171, 9.230827, 10.413146], [3.206572, 9.260184, 7.611496], [3.206647, 9.25782, 9.826493], [9.191167, 1.315117, 18.570667], [10.675922, 2.73639, 17.489203], [10.676016, 2.737486, 15.054262], [9.195407, 1.318823, 13.964951], [6.723746, 3.875891, 18.568944], [8.2102, 5.29792, 17.487392], [8.210255, 5.294751, 15.051782], [6.722914, 3.877254, 13.96376], [5.738038, 0.453069, 18.572733], [7.212325, 1.880047, 17.485862], [7.213295, 1.880376, 15.047375], [5.738002, 0.449154, 13.961514], [4.257769, 6.439136, 18.568746], [5.740033, 7.865499, 17.488633], [5.73706, 7.864969, 15.055916], [4.255333, 6.442663, 13.966529], [3.272745, 3.016329, 18.569779], [4.747515, 4.442937, 17.484838], [4.747488, 4.443836, 15.049737], [3.275523, 3.014858, 13.966791], [-4.131123, 10.711464, 18.571889], [3.763721, 1.0192, 17.486961], [3.767355, 1.02078, 15.05389], [-4.132627, 10.708196, 13.985867], [1.791965, 9.007058, 18.573074], [3.266196, 10.437291, 17.488011], [3.26355, 10.439757, 15.053896], [1.791521, 9.00879, 13.963434], [0.807609, 5.586519, 18.572632], [2.285952, 7.017156, 17.485614], [2.285131, 7.017323, 15.050172], [0.808419, 5.585751, 13.963322], [-0.18349, 2.163565, 18.571484], [1.298027, 3.589918, 17.49014], [1.301738, 3.593652, 15.055159], [-0.175709, 2.166443, 13.977747], [5.24194, 9.860783, 18.57], [0.311341, 0.166152, 17.491747], [0.310973, 0.170816, 15.062041], [5.24272, 9.867309, 13.983858], [-1.660627, 8.149205, 18.572743], [-0.182775, 9.575835, 17.486937], [-0.183161, 9.575445, 15.050244], [-1.663226, 8.144045, 13.968577], [-2.649343, 4.731146, 18.570407], [-1.163407, 6.156118, 17.487753], [-1.165307, 6.152987, 15.05136], [-2.650984, 4.730224, 13.963118], [7.71504, 7.293203, 18.571404], [-3.633372, 8.713733, 17.489146], [-3.634109, 8.710897, 15.056839], [7.707984, 7.292933, 13.976653]]}}, "notes_on_the_results": {"warnings": ["One barrier is too near zero for this method to settle the type of alignment."]}, "run_times": ["r²SCAN+rVV10 relaxation of a free sheet in VASP, on 5×5 k-points (10 atoms): 981 s on 16 vCPUs (AMD EPYC).", "r²SCAN and HSE06 bands of a free sheet in VASP, on 6×6 k-points (10 atoms): 376 s on 60 vCPUs (AMD EPYC).", "r²SCAN bands of a free sheet with spin–orbit coupling in VASP, on 6×6 k-points (10 atoms): 113 s on 60 vCPUs (AMD EPYC).", "r²SCAN+rVV10 relaxation of a free sheet in VASP, on 9×9 k-points (4 atoms): 364 s on 16 vCPUs (AMD EPYC).", "r²SCAN and HSE06 bands of a free sheet in VASP, on 18×18 k-points (4 atoms): 616 s on 16 vCPUs (AMD EPYC).", "r²SCAN bands of a free sheet with spin–orbit coupling in VASP, on 36×36 k-points (4 atoms): 1,015 s on 16 vCPUs (AMD EPYC).", "r²SCAN+rVV10 search for the stack's spacing in VASP, on 2×2 k-points (92 atoms): 1,613 s on 60 vCPUs (Intel Xeon).", "r²SCAN+rVV10 relaxation of the stack in VASP, on 2×2 k-points (92 atoms): 2,588 s on 60 vCPUs (Intel Xeon).", "r²SCAN+rVV10 energy and dipole of the stack in VASP, on 2×2 k-points (92 atoms): 1,620 s on 60 vCPUs (Intel Xeon).", "r²SCAN+rVV10 energy and dipole of the stack's lower sheet in VASP, on 2×2 k-points (40 atoms): 603 s on 60 vCPUs (AMD EPYC).", "r²SCAN+rVV10 energy and dipole of the stack's upper sheet in VASP, on 2×2 k-points (52 atoms): 1,258 s on 60 vCPUs (AMD EPYC)."]}